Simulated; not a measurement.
{"formula": "MgSn2Br6", "space_group": "C2/m", "property": "electric field gradients and quadrupole couplings", "method": {"name": "r²SCAN+rVV10", "program": "dft", "known_error": "In our tests on 74 crystals, 83 quadrupole couplings of various elements lay typically 10% from the measured ones, and within 25% four times in five, though small ones can be far off."}, "notes": ["The gradients are for atoms at rest. Vzz is the tensor's principal value of largest size. A coupling is the size of eQVzz/h, for the isotope's tabulated quadrupole moment Q (Stone, IAEA, INDC(NDS)-0833, 2021). A site's number counts its element's sites in the structure's order.", "Spin–orbit coupling is left out, which can move the gradients at and beside Sn. In our tests it moved some heavy elements' by next to nothing, and Bi's in Bi₂Se₃ by over half.", "The remaining notes are on the crystal's structure and ground state.", "The gap of a halide in r²SCAN+rVV10 is typically 25 to 35% too narrow, by our tests."], "caution": "Some of these results are doubtful; see the notes after them.", "values": {"sites": {"Mg": {"Vzz_1e21_V_per_m2": -0.92, "asymmetry": 0.51, "isotope": "25Mg", "quadrupole_coupling_size_MHz": 4.41, "highest_NQR_line_MHz": 1.26}, "Sn": {"Vzz_1e21_V_per_m2": -5.21, "asymmetry": 0.81}, "Br1": {"Vzz_1e21_V_per_m2": -5.47, "asymmetry": 0.8, "Vzz_axis": "along b", "isotope": "79Br", "quadrupole_coupling_size_MHz": 40.8, "highest_NQR_line_MHz": 22.5}, "Br2": {"Vzz_1e21_V_per_m2": -19.9, "asymmetry": 0.05, "Vzz_axis": "at 86° to its shortest bond (to Sn)", "isotope": "79Br", "quadrupole_coupling_size_MHz": 149, "highest_NQR_line_MHz": 74.3}, "Br3": {"Vzz_1e21_V_per_m2": 12.1, "asymmetry": 0.97, "Vzz_axis": "towards a neighbouring Sn", "isotope": "79Br", "quadrupole_coupling_size_MHz": 90.2, "highest_NQR_line_MHz": 51.7}}}, "structure": {"cell": {"a": 14.892, "b": 4.075, "c": 8.73, "beta": 88.87}, "sites": [["Mg", "2a", 0, 0, 0], ["Sn", "4i", 0.3816, 0, 0.6287], ["Br", "4i", -0.0347, 0, 0.2946], ["Br", "4i", 0.2472, 0, 0.3173], ["Br", "4i", 0.3807, 0, 0.9536]], "relaxed_in": "r²SCAN+rVV10", "starting_structure": "a calculated one from the Alexandria database"}, "ground_state": {"method": "r²SCAN+rVV10", "program": "dft", "energy_above_hull_meV_per_atom": 16, "magnetic_order": "none"}, "notes_on_the_results": {"notes": ["By Löwdin's projections, Br1's p orbital along the axis of Vzz holds 1.85 electrons, and the two across it 1.84 each on average; Br2's p orbital along the axis of Vzz holds 1.90 electrons, and the two across it 1.71 each on average; Br3's p orbital along the axis of Vzz holds 1.72 electrons, and the two across it 1.90 each on average. These counts move charge from anions to cations, so they compare only between sites with like neighbours, and to about 0.03 electron. In our tests an imbalance of under 0.2 electron followed the gradient poorly.", "Where the asymmetry is near 1, Vzz's sign and axis say little.", "The remaining notes are on the crystal's structure and ground state.", "The crystal's relaxation moved far from the starting structure."]}, "run_times": {"this_property": ["r²SCAN+rVV10 single point with electric field gradients (9 atoms, 162 k-points): 9 s on 16 vCPUs (Intel Xeon).", "r²SCAN+rVV10 single point (9 atoms, 162 k-points): 12 s on 16 vCPUs (Intel Xeon).", "Together these used 5.6 vCPU-minutes."]}}